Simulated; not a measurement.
{"formula": "Ba10Sr6Ca", "space_group": "P-31m", "property": "magnetic ground state among collinear orders", "method": {"name": "r²SCAN", "program": "dft", "known_error": "On metals with no moment on V to Ni or in an f shell in our tests, it told rightly whether a magnet has a net moment or is an antiferromagnet in 4 of 7, gave moments to 7 of 18 that have no magnetic order, and made weak magnets' moments several times too large. Its competing phases and elements may have used any of our builds. Put on one zero, their energies agreed within 0.13 meV per atom in nine of ten, but about one magnetic run in fifty ended in another state."}, "notes": ["The moments are spins alone, and a site's is that within a sphere whose radius is about 0.4 of its atom's shortest bond.", "A label such as Ba2 counts that element's sites, in the structure's order."], "caution": "Some of these results are doubtful; see the notes after them.", "values": {"magnetic_order": "antiferromagnetic", "kind_of_order_is_decided_in_this_method": false, "net_moment_μB_per_formula_unit": 0.0}, "structure": {"cell": {"a": 12.011, "c": 8.59}, "sites": [["Ba", "2c", "1/3", "2/3", 0], ["Ba", "2d", "1/3", "2/3", 0.5], ["Ba", "6k", 0.3014, 0, 0.3351], ["Sr", "6k", 0.3471, 0, 0.846], ["Ca", "1a", 0, 0, 0]], "relaxed_in": "r²SCAN", "starting_structure": "a calculated one from the Alexandria database"}, "ground_state": {"method": "r²SCAN", "program": "dft", "energy_above_hull_meV_per_atom": 54}, "notes_on_the_results": {"notes": ["By their coarse meshes of k-points, the list's energies can be several meV off.", "The magnetic order is undecided, since the orders that were compared may have ended in different structures or states. The values are for the one that ends lowest. Spins are opposed in all of the Ba2–Ba3 pairs at 4.44 Å and in none of the Ba3–Ba3 pairs at 4.60 Å. DFT often gives a metal weak moments that the real one lacks, so this one's may not be real.", "This is the lowest state found from 14 collinear starts. The list's distances and energies, per magnetic atom, are from rougher runs with fewer k-points, on one structure close to the final one. The order that ends lowest has 1/3 of Ba2–Ba2 at 6.93 Å opposed. With the two compared states relaxed and with the full k-points, this state lies 58 meV per magnetic atom below parallel spins. The atoms that count as magnetic here are 3/5 of the Ba.", "In its magnetic order, a distortion strains the crystal by up to 2.7% and shifts atoms by up to 0.05 Å, which is averaged out in the structure that is given.", "The spins lie far apart for so large a coupling. So the final difference probably comes from a distortion or a state that only one of the orders reached."]}}